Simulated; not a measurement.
{"formula": "Tl2AgI3", "space_group": "R-3", "property": "effective masses", "method": {"name": "r²SCAN+rVV10 without spin–orbit coupling or phonons, as the bare bands' conductivity masses, averaged over each edge's carriers at 300 K", "program": "The DFT code and BoltzTraP2 26.3.1", "known_error": "Without spin–orbit coupling, masses in compounds of Tl, Pb, Bi, Po or At can be far off, and in our tests on two lead chalcogenides were about four times the measured ones or more."}, "notes": ["A carrier's mass is the harmonic mean over directions.", "The distance to the next band is the least at one k-point, among the states within 0.1 eV of the edge.", "Spin–orbit coupling on its heavy atoms can change the masses markedly.", "Coordinates of k are in the reciprocal axes of the conventional cell.", "The remaining notes are on the crystal's structure and ground state.", "r²SCAN+rVV10 puts Cu's and Ag's filled d levels too high, so such a compound's gap is typically 1 to 2 eV too narrow, and can close.", "With spin–orbit coupling a gap in r²SCAN+rVV10 is usually too narrow, so it needn't be nearer the real one than the gap without."], "caution": "The crystal's structure or ground state is in some doubt; see the notes after the results.", "structure": {"cell": {"a": 10.412, "c": 19.757}, "sites": [["Tl", "18f", 0.032, 0.4059, 0.076], ["Ag", "3a", 0, 0, 0], ["Ag", "6c", 0, 0, 0.1567], ["I", "3b", 0, 0, 0.5], ["I", "6c", 0, 0, 0.2973], ["I", "18f", 0.0032, 0.2478, 0.9104]], "relaxed_in": "r²SCAN+rVV10", "starting_structure": "a measured one from the Crystallography Open Database"}, "values": {"electron_mass_mₑ": 0.51, "electron_masses_by_direction_mₑ": {"in the ab plane": 0.43, "along c": 0.75}, "electron_density_of_states_mass_mₑ": 0.52, "effective_density_of_conduction_states_at_300_K_per_cm3": 9.5e+18, "conduction_bottom_at": "zone-boundary point k = (0, 0, 1.5)", "distance_to_the_next_conduction_band_eV": 0.47, "hole_mass_mₑ": 1.3, "hole_masses_by_direction_mₑ": {"in the ab plane": 1.5, "along c": 1.1}, "hole_density_of_states_mass_mₑ": 4.0, "effective_density_of_valence_states_at_300_K_per_cm3": 2e+20, "valence_top_at": "near k = (0.61, −0.27, 0.18)", "distance_to_the_next_valence_band_eV": 0.01}, "ground_state": {"method": "r²SCAN+rVV10", "program": "dft", "energy_above_hull_meV_per_atom": 0, "magnetic_order": "none"}, "notes_on_the_results": {"notes": ["The remaining notes are on the crystal's structure and ground state.", "The ground state's band edges weren't searched for again with spin–orbit coupling, so its gap with that may be too wide."]}, "run_times": {"this_property": ["r²SCAN+rVV10 single point with band energies, 6 runs (18 atoms, 3×3×3 k-mesh): from 9 s (bands at 16 k-points) to 67 s (bands at 320 k-points) on 16 vCPUs (AMD EPYC), summing to 4.0 min.", "r²SCAN+rVV10 single point with band energies (18 atoms, 3×3×3 k-mesh, bands at 1 k-point): 15 s on 4 vCPUs (AMD EPYC).", "BoltzTraP2, band interpolation and Boltzmann transport (18 atoms, 8 bands, 478 irreducible k-points): 10 s on 4 vCPUs (AMD EPYC).", "Together these used 65 vCPU-minutes."]}}